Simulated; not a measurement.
{"formula": "C16H13IN2S", "space_group": "P-1", "property": "refractive index and optical absorption", "method": {"name": "r²SCAN+rVV10 by independent particles, moved to HSE06's gap, without excitons, local fields, phonons or spin–orbit coupling", "program": "dft", "known_error": "In our tests on three crystals of molecules or rare-gas atoms the refractive index was 6 to 9% too high, partly because their relaxed cells are denser than the measured ones."}, "notes": ["Local fields, which are strong in a molecule or a molecular ion, would lower the index most along its bonds, and can halve the birefringence. If p, d or f levels of I form a band edge, spin–orbit coupling mixes them, which can brighten a weak or forbidden transition, though not one that parity forbids, and can shrink the spread between polarisations.", "The onsets rest on HSE06's gap, which is too narrow in such crystals, and leave out excitons, which lower a real edge and so take back much of that error, or reverse it. In our two tests, that gap lay 0.3 and 0.4 eV above the measured edge of absorption.", "Coordinates of k are in the reciprocal axes of the conventional cell.", "The remaining notes are on the crystal's structure and ground state.", "In a crystal of molecules, the gap in r²SCAN+rVV10 was typically 35 to 45% narrower than by G₀W₀ in our tests.", "With spin–orbit coupling a gap in r²SCAN+rVV10 is usually too narrow, so it needn't be nearer the real one than the gap without."], "caution": "Some of these results are doubtful; see the notes after them.", "structure": {"cell": {"a": 7.41, "b": 9.622, "c": 11.459, "alpha": 91.19, "beta": 106.23, "gamma": 110.37}, "sites": [["C", "2i", 0.0237, 0.3169, 0.0078], ["C", "2i", 0.0247, 0.1931, 0.1886], ["C", "2i", 0.1005, 0.3188, 0.1338], ["C", "2i", 0.1281, 0.9353, 0.8829], ["C", "2i", 0.1266, 0.81, 0.0647], ["C", "2i", 0.1535, 0.0831, 0.3754], ["C", "2i", 0.1727, 0.3173, 0.4], ["C", "2i", 0.2035, 0.9371, 0.0107], ["C", "2i", 0.2497, 0.1392, 0.4953], ["C", "2i", 0.3509, 0.3868, 0.6216], ["C", "2i", 0.3493, 0.6333, 0.8557], ["C", "2i", 0.3851, 0.7329, 0.77], ["C", "2i", 0.36, 0.0788, 0.0692], ["C", "2i", 0.3995, 0.1802, 0.9844], ["C", "2i", 0.4565, 0.6755, 0.9793], ["C", "2i", 0.4704, 0.1239, 0.1933], ["H", "2i", 0.0834, 0.4156, 0.966], ["H", "2i", 0.1221, 0.9753, 0.3283], ["H", "2i", 0.1551, 0.4234, 0.3838], ["H", "2i", 0.1836, 0.8096, 0.1628], ["H", "2i", 0.2211, 0.4173, 0.1898], ["H", "2i", 0.2331, 0.5224, 0.8246], ["H", "2i", 0.2485, 0.3561, 0.6771], ["H", "2i", 0.298, 0.6988, 0.6738], ["H", "2i", 0.3155, 0.0894, 0.5705], ["H", "2i", 0.3703, 0.4995, 0.5992], ["H", "2i", 0.4283, 0.5987, 0.0458], ["H", "2i", 0.4965, 0.3788, 0.6678], ["H", "2i", 0.4442, 0.0471, 0.2602], ["N", "2i", 0.1074, 0.1964, 0.3169], ["N", "2i", 0.2611, 0.2846, 0.508], ["S", "2i", 0.2494, 0.1034, 0.8345], ["I", "2i", 0.194, 0.7102, 0.4012]], "relaxed_in": "r²SCAN+rVV10", "starting_structure": "a measured one from the Crystallography Open Database"}, "values": {"refractive_index_at_long_wavelengths": 1.89, "electronic_permittivity": 3.58, "refractive_index_at_589_nm": 1.96, "refractive_index_at_589_nm_by_polarisation": {"at 16° from a": 1.66, "at 38° from c": 2.04, "at 57° from b": 2.16}, "birefringence_at_long_wavelengths": 0.423, "birefringence_at_589_nm": 0.494, "abbe_number": 16, "onset_of_direct_absorption_at_1_per_μm_eV": 3.55, "onset_above_band_gap_eV": 0.09, "onset_of_direct_absorption_at_10_per_μm_eV": 3.98, "direct_absorption_at_589_nm_per_μm": 0, "efficiency_of_an_ideal_solar_cell_0.5_μm_thick_by_direct_absorption_percent": 1.0}, "ground_state": {"method": "r²SCAN+rVV10", "program": "dft", "energy_above_hull_meV_per_atom": 195, "magnetic_order": "none"}, "notes_on_the_results": {"notes": ["Every transition is moved up by 0.72 eV, which makes the least direct gap 3.51 eV, as in HSE06. The band gap in HSE06 is 3.46 eV, and without phonons nothing is absorbed between the two.", "The transition across r²SCAN+rVV10's least direct gap, at the zone-boundary point k = (0.5, 0, 0), is forbidden or nearly so: its Kane energy 2|p|²/m is under 0.01 eV. The first transition at that point whose mean Kane energy is 1 eV or more lies 0.92 eV higher.", "Some polarisation reaches 1 per μm at 3.54 eV, and at 3.83 eV all of them do, a spread of 0.29 eV. The first polarisation lies at 43° from b and the last at 7° from a, 80° apart.", "Up to 11 eV, the mean ε₂, smoothed by 0.1 eV, has peaks of 4.4 at 4.5 eV, 4.9 at 4.9 eV, 3.0 at 5.6 eV and 3.2 at 6.9 eV.", "Spin–orbit coupling, which is left out, narrows the least direct gap by 0.24 eV, and may move the onsets by as much."]}, "run_times": {"this_property": ["HSE06 single point with band energies (66 atoms, 12 k-points, bands at 6 k-points): 21 s on 32 vCPUs (AMD EPYC).", "r²SCAN+rVV10 single point with independent-particle optics (66 atoms, 24 k-points, 279 bands, k·p interpolation between the k-points): 1.9 min on 16 vCPUs (Intel Xeon).", "r²SCAN+rVV10 single point with independent-particle optics (66 atoms, 24 k-points, 1 k-point for the optics, 95 empty bands): 54 s on 16 vCPUs (Intel Xeon).", "Together these used 55 vCPU-minutes."]}}